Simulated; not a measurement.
{"formula": "Sc2Pd4InSn", "space_group": "R-3m", "property": "relaxed structure and formation energy", "method": {"name": "r²SCAN", "program": "dft", "known_error": "On alloys and other crystals with few anions or none in our tests, it missed measured formation enthalpies by 0.05 eV per atom and volumes by 1.5% on average. Its competing phases and elements may have used one too. Put on one zero, their energies agreed within 0.13 meV per atom in nine of ten, but about one magnetic run in fifty ended in another state."}, "notes": ["A learned potential took the relaxation's first steps, and DFT finished it. No distortion of lower symmetry was looked for, except any that an order of spins or orbitals brings, so the crystal may be unstable against one.", "The values with spin–orbit coupling rest on a further run, with no atom moved. All the others leave it out.", "The hull is built from a list of measured and predicted phases of these elements, in the same method. Most of those were relaxed by a learned potential and then loosely by DFT, which in a few left the potential's cell as it was.", "In our tests the cohesive energies of 22 transition metals missed by 0.4 eV per atom on average, and a compound carries its elements' errors in proportion.", "The states at the Fermi level are averaged over about 0.1 eV.", "A label such as Pd1 counts that element's sites, in the structure's order.", "Our list of phases has no other structure of this formula, so none was compared.", "r²SCAN puts grey tin, the reference for Sn, about 0.1 eV per atom too far below white tin, the metal (against the real difference in Mehl et al., arXiv:2010.07168). So a metal's formation energy can be about 0.1 eV too high for each Sn atom, as our fit to measured intermetallics also finds, with a wide scatter. That changes its energy above the hull only where elemental Sn is a competing phase."], "values": {"formation_energy_eV_per_atom": -0.887, "energy_above_hull_meV_per_atom": 0, "cohesive_energy_eV_per_atom": 4.65, "band_gap_eV": 0.0, "states_at_fermi_level_per_eV_per_atom": 0.47, "unenhanced_sommerfeld_coefficient_mJ_per_K2_per_mol_of_atoms": 1.1, "density_g_per_cm3": 8.92, "volume_Å3_per_atom": 17.44, "magnetic_order": "none", "formation_energy_with_spin_orbit_eV_per_atom": -0.884, "band_gap_with_spin_orbit_eV": 0.0, "states_at_fermi_level_with_spin_orbit_per_eV_per_atom": 0.47, "dimensions_of_bonding": 3, "is_polar": false, "nearest_neighbours_Å": {"Pd–Sn": 2.82, "Sc–Pd": 2.82, "Pd–In": 2.83}, "neighbours": {"Sc": "8 Pd (3 at 2.82, 4 at 2.83 and 1 at 2.84 Å), 3 In at 3.26 Å and 3 Sn at 3.27 Å", "Pd1": "3 Sn at 2.83 Å, 4 Sc (3 at 2.83 and 1 at 2.84 Å), 1 In at 2.84 Å and 6 Pd at 3.26 Å", "Pd2": "1 Sn at 2.82 Å, 4 Sc (3 at 2.82 and 1 at 2.83 Å), 3 In at 2.83 Å and 6 Pd (3 at 3.26 and 3 at 3.28 Å)", "In": "8 Pd (6 at 2.83 and 2 at 2.84 Å) and 6 Sc at 3.26 Å", "Sn": "8 Pd (2 at 2.82 and 6 at 2.83 Å) and 6 Sc at 3.27 Å"}, "lowest_mixture_of_other_formulas": [{"formula": "ScPd2In", "space_group": "Fm-3m", "share_of_atoms": 0.5, "formation_energy_eV_per_atom": -0.882, "structure_is_from": "the Materials Project"}, {"formula": "ScPd2Sn", "space_group": "Fm-3m", "share_of_atoms": 0.5, "formation_energy_eV_per_atom": -0.888, "structure_is_from": "the Materials Project"}], "energy_above_that_mixture_meV_per_atom": -2}, "structure": {"cell": {"a": 4.619, "c": 22.645}, "sites": [["Sc", "6c", 0, 0, 0.2505], ["Pd", "6c", 0, 0, 0.1252], ["Pd", "6c", 0, 0, 0.3754], ["In", "3a", 0, 0, 0], ["Sn", "3b", 0, 0, 0.5]], "relaxed_in": "r²SCAN", "before_relaxation": {"source": "a calculated one from the Alexandria database", "space_group": "R-3m", "cell": {"a": 4.652, "c": 22.817}, "sites": [["Sc", "6c", 0, 0, 0.2506], ["Pd", "6c", 0, 0, 0.1256], ["Pd", "6c", 0, 0, 0.3752], ["In", "3a", 0, 0, 0], ["Sn", "3b", 0, 0, 0.5]]}}, "notes_on_the_results": {"notes": ["The formation energy is relative to hcp Sc (ferromagnetic in r²SCAN, unlike the real metal; the moments lower it by about 40 meV per atom), fcc Pd (ferromagnetic in r²SCAN, unlike the real metal; the moments lower it by about 10 meV per atom), tetragonal In and grey Sn.", "The relaxed crystal is itself among the listed phases, one from Alexandria.", "No lower state came from starting with parallel or opposed spins."]}, "run_times": {"relaxation_and_ground_state": ["The learned potential PET-MAD, first guess at the structure, which DFT may not use (8 atoms): 12 s on 4 vCPUs (AMD EPYC).", "r²SCAN single point, 9 runs: from 9 s (8 atoms, 256 k-points, light settings) to 29 s (8 atoms, 784 k-points) on 4 vCPUs (AMD EPYC), summing to 2.6 min.", "r²SCAN single point, 2 runs (16 atoms, 128 k-points, spin-polarised, light settings): 14 to 15 s each on 16 vCPUs (AMD EPYC).", "r²SCAN relaxation (8 atoms, 256 k-points, 5 steps): 25 s on 4 vCPUs (AMD EPYC).", "r²SCAN single point with band energies (8 atoms, 392 k-points, bands at 154 k-points): 36 s on 4 vCPUs (AMD EPYC).", "r²SCAN single point with density of states (8 atoms, 196 k-points, 1,568-point k-mesh for the density of states): 20 s on 4 vCPUs (AMD EPYC).", "r²SCAN+SOC single point with density of states (8 atoms, 196 k-points, 1,568-point k-mesh for the density of states): 22 s on 16 vCPUs (AMD EPYC).", "Together these used 30 vCPU-minutes."]}}